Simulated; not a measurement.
{"formula": "CdGa4Sb4Se", "space_group": "R3m", "property": "point defect", "of": {"defect": "In on Cd's site"}, "method": {"name": "r²SCAN+rVV10 supercell at one k-point, searched from several starting structures in PBEsol, corrected for its size, and set against HSE06's band edges", "program": "VASP 6.6.1, with our DFT code for the band edges and the permittivity, and pydefect 0.10.1 for the correction"}, "notes": ["Charges from +1 to −1 were calculated, in a supercell of 70 atoms whose images lie 11.4 Å apart. There, at one mean-value k-point, away from Γ, VASP relaxed eleven defect structures with PBEsol, and then, with r²SCAN+rVV10, the best at each charge that the defect held. A relaxation stops, often at its first step in the second functional, once it is predicted to gain under 4 meV more in the first or 8 meV in the second, and that gain is counted. One that runs out of steps may have up to 50 meV left. The size correction (after Kumagai and Oba) uses a static permittivity of 13.3, from our DFT code's perturbation theory with r²SCAN. That functional gives this crystal a direct gap of only 0.47 eV, so the permittivity is a rough one, from a coarse k-mesh that avoids the points of high symmetry.", "Only the nearest neighbours are listed, so longer bonds may be left out.", "The remaining notes are on the crystal's structure and ground state.", "The ground state's two gaps alone don't show whether spin–orbit coupling has inverted the bands.", "With spin–orbit coupling a gap in r²SCAN+rVV10 is usually too narrow, unless the bands are inverted, so it needn't be nearer the real one than the gap without."], "caution": "The crystal's structure or ground state is in some doubt; see the notes after the results.", "structure": {"cell": {"a": 4.312, "c": 53.007}, "sites": [["Cd", "3a", 0, 0, 0], ["Ga", "3a", 0, 0, 0.1981], ["Ga", "3a", 0, 0, 0.3986], ["Ga", "3a", 0, 0, 0.5979], ["Ga", "3a", 0, 0, 0.7982], ["Sb", "3a", 0, 0, 0.1481], ["Sb", "3a", 0, 0, 0.5479], ["Sb", "3a", 0, 0, 0.7481], ["Sb", "3a", 0, 0, 0.9478], ["Se", "3a", 0, 0, 0.3526]], "relaxed_in": "r²SCAN+rVV10", "starting_structure": "a calculated one, made by putting other elements into a structure from the Materials Project or the Crystallography Open Database and relaxing it with the learned potential PET-OMat"}, "values": {"host_band_gap_eV": 0.8, "stable_charges": [1, 0], "transition_levels": [{"charges": "+1/0", "above_valence_band_eV": 0.79, "below_conduction_band_eV": 0.01, "kind": "shallow donor"}], "formation_energy_with_fermi_level_at_valence_band_top_eV": {"+1": -0.01, "0": 0.78, "-1": 1.83}, "formation_energy_with_fermi_level_in_mid_gap_eV": 0.38, "growth_for_these_energies": {"favours_the_defect": "most", "chemical_potentials_from_elements_at_0_K_eV": {"In": 0.0, "Cd": -0.11}, "in_equilibrium_with": ["the phases into which the crystal would decompose, in its place", "solid CdSe from the Materials Project", "solid GaSb from the Materials Project", "solid GaSe from the Materials Project", "solid InSb from the Materials Project"]}}, "ground_state": {"method": "r²SCAN+rVV10", "program": "our DFT code", "energy_above_hull_meV_per_atom": 7, "magnetic_order": "none"}, "notes_on_the_results": {"notes": ["Aligned by the mean electrostatic potential, HSE06's valence-band top lies 0.13 eV below r²SCAN+rVV10's, and its conduction-band bottom 0.22 eV above r²SCAN+rVV10's, whose gap is 0.44 eV with the supercell's settings. These values leave out spin–orbit coupling, which narrows the ground state's gap by 0.21 eV. Unless it is said below, a deep level stays put while those edges move, so its depth changes by that edge's shift.", "The level (+1/0) is shallow: no deeper state of its electron was found by a search that began in PBEsol, and a hydrogen-like model with a calculated band mass of 0.076 free-electron masses binds it by under 0.01 eV. No negative state was found to be stable in the gap (though the crossing (+1/−1) lies only 0.13 eV inside the conduction band).", "At a charge of +1, it has 3 Se at 2.67 Å and 1 Sb at 2.80 Å, where Cd had 3 Se at 2.69 Å and 1 Sb at 2.77 Å.", "At a charge of −1 it or the atoms near it can rearrange, but the best such structure that was found misses being stable by 0.26 eV where it comes nearest: it has 2 Se at 2.83 Å, 1 Sb at 2.89 Å, 2 Cd at 3.12 Å and 1 Ga at 3.36 Å, where Cd had 3 Se at 2.69 Å and 1 Sb at 2.77 Å (of which 1 Se is now 3.94 Å away), and lies 1.6 Å off the site.", "These energies put the crystal 7 meV per atom above its competing phases of other formulas, which is within the functional's error, so it is taken as level with them, which narrows the chemical potentials' range or fixes them.", "At a charge of −1 the extra electrons spread widely from each of the search's usual starting structures that settled in PBEsol, whose conduction band lies too low. So four distorted starting structures were relaxed again at a k-point where that band lies 0.45 eV higher. The lowest structure that kept those electrons localised was relaxed in r²SCAN+rVV10 at the usual k-point, and kept them there too.", "With the Fermi level less than 0.01 eV above the valence-band top its energy is below zero, so it would form until it had pushed the Fermi level back.", "The remaining notes are on the crystal's structure and ground state.", "In r²SCAN+rVV10, a gap as narrow as this crystal's is often half the real one, or less."], "on_the_method": {"known_error": "Twenty donors' levels were 0.15 eV from measured ones on average, but the seven deeper than 0.1 eV were 0.4 off and the worst 1.4; formation energies were 0.5 eV off for Schottky and Frenkel pairs, nearly all in halides, and a like calculation of neutral oxygen vacancies was 0.8 eV off."}}, "run_times": {"this_property": ["Our DFT code, r²SCAN single point, 2 runs (10 atoms): 5 s (49 k-points) and 10 s (169 k-points) on 4 vCPUs (AMD EPYC 9R45).", "Our DFT code, r²SCAN single point with band energies, 2 runs (10 atoms, 100 k-points): 11 s (bands at 20 k-points) and 19 s (bands at 55 k-points) on 4 vCPUs.", "Our DFT code, HSE06 single point with band energies (10 atoms, 64 k-points, bands at 3 k-points): 2.7 min on 16 vCPUs (AMD EPYC).", "Our DFT code, r²SCAN single point with band energies (10 atoms, 100 k-points, bands at 4 k-points): 11 s on 4 vCPUs (AMD EPYC).", "Our DFT code, r²SCAN DFPT permittivity and Born charges with their ground state (10 atoms, 25 k-points): 5.5 min on 4 vCPUs (AMD EPYC).", "Our DFT code, r²SCAN DFPT Γ-point phonons with their ground state (10 atoms, 25 k-points): 6.0 min on 16 vCPUs (AMD EPYC).", "pydefect, finite-size charge corrections, 11 runs: 2 to 4 s each on 4 vCPUs (AMD EPYC), summing to 35 s.", "Its runs, timed or not, include those on the perfect crystal, and any on an element, but not those behind its hull of competing phases."]}}